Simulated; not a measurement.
{"formula": "LiH", "space_group": "Fm-3m", "property": "relaxed structure and ground state", "method": {"name": "vdW-DF3-opt2", "program": "VASP 6.6.1", "in_general": "The crystal is relaxed with density functional theory in VASP, a plane-wave PAW code, using vdW-DF3-opt2, a nonlocal van der Waals functional, with spin. DFT starts from a learned potential's guess (PET-MAD or PET-OMat) where that lies near the starting structure, and from the starting structure too where the guess goes far. A few collinear magnetic orders are tried wherever a moment survives, and the relaxation keeps the starting symmetry unless such an order lowers it. All this is at 0 K, for perfectly ordered crystals, without zero-point energy, spin–orbit coupling or a Hubbard U. VASP gives the energies, forces and stresses, and our own optimiser moves the atoms and the cell, with the stress corrected for the finite cutoff."}, "values": {"volume_Å3_per_atom": 7.94, "density_g_per_cm3": 0.83, "formation_energy_eV_per_atom": -0.487, "band_gap_eV": 3.07, "least_direct_gap_eV": 3.07, "magnetic_order": "none"}, "structure": {"cell": {"a": 3.991}, "sites": [["Li", "4a", 0, 0, 0], ["H", "4b", 0.5, 0.5, 0.5]], "relaxed_in": "vdW-DF3-opt2", "starting_structure": "a measured one, of the deuterated compound, from the Crystallography Open Database", "before_relaxation": {"space_group": "Fm-3m", "cell": {"a": 4.074}, "sites": [["Li", "4a", 0, 0, 0], ["H", "4b", 0.5, 0.5, 0.5]]}}, "measured": ["Measured at an unlisted temperature: a = 4.074 Å (Wu et al., Acta Crystallographica B, 2007; COD 2102764). That crystal had deuterium in place of hydrogen. The relaxed volume is 6.0% smaller."], "notes_on_the_results": {"notes": ["Relaxed LiH: space group Fm-3m, 2 atoms in the primitive cell, 7.94 Å³ per atom, 0.83 g/cm³", "Neighbours: Li has 6 H at 2.00 Å [LiH₆ octahedron]. H has 6 Li at 2.00 Å. The shortest Li–Li distance is 2.82 Å.", "Formation energy: −0.487 eV per atom, from bcc Li (space group Im-3m) and H₂ molecules.", "Magnetism: no moments survive from a start with parallel spins.", "Band gap (vdW-DF3-opt2): 3.07 eV, direct, at X."]}, "run_times": {"this_calculation": ["VASP, vdW-DF3-opt2 single point, 2 runs (2 atoms): 7 s (7×7×7 k-mesh, spin-polarised, light settings) and 7 s (11×11×11 k-mesh) on 16 vCPUs (AMD EPYC).", "The learned potential PET-OMat, finite-difference Hessian to precondition DFT's relaxation (2 atoms): 10 s on 4 vCPUs (AMD EPYC).", "VASP, vdW-DF3-opt2 relaxation (2 atoms, 7×7×7 k-mesh, 3 steps): 21 s on 16 vCPUs (AMD EPYC).", "VASP, vdW-DF3-opt2 single point with band energies (2 atoms, 8×8×8 k-mesh, bands at 145 k-points): 11 s on 16 vCPUs (AMD EPYC).", "Together these used 13 vCPU-minutes."]}}